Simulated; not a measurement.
{"formula": "RuSbAs", "space_group": "Pmn2_1", "property": "electronic permittivity and Born charges", "method": {"name": "HSE06 perturbation theory, with the ions held, on the structure from r²SCAN", "program": "dft", "known_error": "In our tests of HSE06 on 19 crystals without moments, the electronic permittivity was typically 2% from the measured one, and at worst 35% too low."}, "notes": ["The indices and the reflectance, at normal incidence, hold well below the gap and above the vibrations, and the polarisability is by Clausius and Mossotti's relation. A single permittivity is a mean over directions, and the single index and the reflectance follow from the mean electronic permittivity. The principal indices are listed lowest first, and the birefringence is their spread.", "Tensors have x along a and y in the plane of a and b, and a Born tensor is that of the atom at its site's listed position, with a row for each direction of the field.", "The structure's stability wasn't tested in HSE06.", "The values leave out spin–orbit coupling."], "caution": "Some of these results are doubtful; see the notes after them.", "structure": {"cell": {"a": 3.117, "b": 5.703, "c": 6.463}, "sites": [["Ru", "2a", 0, 0.2298, 0], ["Sb", "2a", 0, 0.4205, 0.369], ["As", "2a", 0, 0.066, 0.6432]], "relaxed_in": "r²SCAN", "starting_structure": "a calculated one from the Open Quantum Materials Database"}, "values": {"electronic_permittivity": 17.8, "refractive_index": 4.22, "principal_refractive_indices": [3.932, 4.263, 4.454], "birefringence": 0.522, "reflectance_below_the_gap": 0.381, "electronic_polarisability_Å3_per_formula_unit": 11.6, "electronic_permittivity_tensor": [[15.5, 0, 0], [0, 18.2, 0], [0, 0, 19.8]], "born_charges_e": [{"site": "Ru", "mean": -5.93, "tensor": [[-6.88, 0, 0], [0, -6.02, 0.58], [0, 0.94, -4.9]]}, {"site": "Sb", "mean": 3.09, "tensor": [[3.62, 0, 0], [0, 3.0, 0.08], [0, -0.14, 2.65]]}, {"site": "As", "mean": 2.84, "tensor": [[3.26, 0, 0], [0, 3.02, 0.03], [0, -0.52, 2.25]]}]}, "ground_state": {"method": "r²SCAN", "program": "dft", "energy_above_hull_meV_per_atom": 23, "magnetic_order": "none"}, "notes_on_the_results": {"notes": ["Where the gap without exact exchange is narrow or closed, as it is here, HSE06's electronic permittivity can be far off.", "The remaining notes are on the crystal's structure and ground state.", "In r²SCAN, a gap as narrow as this crystal's is often half the real one, or less."]}, "run_times": {"this_property": ["HSE06 single point (6 atoms, 72 k-points): 13 s on 16 vCPUs (AMD EPYC).", "HSE06 DFPT permittivity and Born charges with their ground state (6 atoms, 72 k-points, 896-point k-mesh for the field's response in a reduced basis, 1,800-point k-mesh for the sum of the electric susceptibility, 24-point k-mesh for the exact exchange in that response): 13 min on 32 vCPUs (Intel Xeon).", "Together these used 7.2 vCPU-hours."]}}